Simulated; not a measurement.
{"formula": "KOH", "space_group": "P2_1/c", "property": "relaxed structure and ground state", "method": {"name": "revPBE+D3", "program": "dft", "in_general": "The crystal is relaxed with density functional theory in a plane-wave PAW code, using revPBE+D3, with spin. That is revPBE, a GGA functional, with the D3(BJ) correction for dispersion forces. DFT starts from a learned potential's guess (PET-MAD or PET-OMat) where that lies near the starting structure, and from the starting structure too where the guess goes far. A few collinear magnetic orders are tried wherever a moment survives, and the relaxation keeps the starting symmetry unless such an order lowers it. All this is at 0 K, for perfectly ordered crystals, without zero-point energy, spin–orbit coupling or a Hubbard U.", "caveats": ["When hot, KOH is cubic, with its OH ions oriented at random. This is an ordered monoclinic form."]}, "structure": {"cell": {"a": 5.667, "b": 3.966, "c": 7.953, "beta": 110.82}, "sites": [["K", "4e", 0.2185, 0.2494, 0.4302], ["O", "4e", 0.2884, 0.7275, 0.1986], ["H", "4e", 0.4315, 0.6157, 0.7329]], "relaxed_in": "revPBE+D3", "starting_structure": "a measured one, of the deuterated compound, from the Crystallography Open Database", "before_relaxation": {"space_group": "P2_1/c", "cell": {"a": 5.903, "b": 3.942, "c": 7.922, "beta": 113.95}, "sites": [["K", "4e", 0.205, 0.243, 0.441], ["O", "4e", 0.266, 0.736, 0.211], ["H", "4e", 0.431, 0.639, 0.737]]}}, "values": {"volume_Å3_per_atom": 13.92, "density_g_per_cm3": 2.23, "formation_energy_eV_per_atom": -1.394, "band_gap_eV": 4.05, "least_direct_gap_eV": 4.07, "magnetic_order": "none"}, "measured": ["Measured at an unlisted temperature: a = 5.903 Å, b = 3.942 Å, c = 7.922 Å and β = 113.95° (Mach et al., Zeitschrift für anorganische und allgemeine Chemie 553, 187, 1987; COD 1538672). That crystal had deuterium in place of hydrogen. The relaxed volume is 0.8% smaller. In the measured cell, the relaxed fractional coordinates put every atom within 0.20 Å of its measured place."], "notes_on_the_results": {"notes": ["Relaxed KOH: space group P2_1/c, 12 atoms in the primitive cell, 13.92 Å³ per atom, 2.23 g/cm³", "Neighbours: K has 7 O (5 at 2.69 to 2.90 and 2 at 3.27 to 3.30 Å). O has 1 H at 0.98 Å and 7 K (5 at 2.69 to 2.90 and 2 at 3.27 to 3.30 Å). H has 1 O at 0.98 Å, and faces 1 O at 2.01 Å (O–H···O 177°). The shortest K–K distance is 3.58 Å.", "The strongest bonds, judged by their lengths, form layers, but the longer bonds between those, of which the shortest is K–O at 3.27 Å, add up to enough for the network to count as three-dimensional.", "DFT ends in this structure both from the starting structure and from a learned potential's guess.", "Formation energy: −1.394 eV per atom, from bcc K (space group Im-3m), O₂ molecules and H₂ molecules.", "Magnetism: no moments survive from a start with parallel spins.", "Band gap (revPBE+D3): 4.05 eV, indirect, from the zone-boundary point k = (0.5, 0, 0) to Γ. The least direct gap is 4.07 eV, at Γ. Here k is in the reciprocal axes of the conventional cell."]}, "run_times": {"this_calculation": ["revPBE+D3 single point, 3 runs (12 atoms): from 8 s (60 k-points, spin-polarised) to 10 s (50 k-points, spin-polarised) on 4 vCPUs, summing to 27 s.", "revPBE+D3 relaxation, 2 runs (12 atoms, 8 steps): 26 s (36 k-points) and 30 s (60 k-points) on 4 vCPUs (Intel Xeon).", "revPBE+D3 single point with band energies, 2 runs (12 atoms, 60 k-points): 5 s (bands at 22 k-points) and 6 s (bands at 135 k-points) on 4 vCPUs.", "s-dftd3, D3 dispersion energies at several volumes (12 atoms): 1 s on 4 vCPUs (Intel Xeon).", "Together these used 6.3 vCPU-minutes."]}}